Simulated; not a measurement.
{"formula": "VMn2Co", "space_group": "Fm-3m", "property": "magnetic ground state among collinear orders", "method": {"name": "r²SCAN", "program": "dft", "known_error": "On metals of V to Ni other than oxides and halides in our tests, it told rightly whether a magnet has a net moment or is an antiferromagnet in 82 of 96, made strong magnets' net moments 14% too large on average, and gave moments to 13 of 22 that have no magnetic order. Its competing phases and elements may have used any of our builds. Put on one zero, their energies agreed within 0.13 meV per atom in nine of ten, but about one magnetic run in fifty ended in another state."}, "notes": ["The moments are spins alone, and a site's is that within a sphere whose radius is about 0.4 of its atom's shortest bond.", "Moments that are too large can reverse the polarisation's sign, as they do in iron.", "r²SCAN puts the magnetic metals Cr, Fe and Co too low in energy beside many of their compounds, so one that has been made can seem unstable, most of all where that element is among its competing phases.", "In our tests r²SCAN made most magnetic metals' net moments too large, a few by over half. A weak moment can be several times too large, and even a large one may not be real.", "r²SCAN's large moments on Mn made several metals' volumes over 5% too large in our tests."], "caution": "Some of these results are doubtful; see the notes after them.", "structure": {"cell": {"a": 5.844}, "sites": [["V", "4a", 0, 0, 0], ["Mn", "8c", 0.25, 0.25, 0.25], ["Co", "4b", 0.5, 0.5, 0.5]], "relaxed_in": "r²SCAN", "starting_structure": "a calculated one from the Alexandria database"}, "values": {"magnetic_order": "ferrimagnetic", "kind_of_order_is_decided_in_this_method": true, "net_moment_μB_per_formula_unit": 4.86, "magnetisation_T": 1.13, "site_moments_μB": {"V": -2.04, "Mn": 3.0, "Co": 1.56}, "spin_polarisation_at_fermi_level_percent": -19, "list_of_orders": [{"order": "the ground state's order (spins opposed in all of the Mn–V pairs at 2.53 Å, all of the Co–V pairs at 2.92 Å and none of the Mn–Mn pairs at 2.92 Å)", "energy_meV_per_magnetic_atom": 0}, {"order": "spins opposed in 3/4 of the Mn–V pairs at 2.53 Å, half of the Co–V pairs at 2.92 Å and half of the Mn–Mn pairs at 2.92 Å", "energy_meV_per_magnetic_atom": 253}, {"order": "spins opposed in half of the Mn–V pairs at 2.53 Å, 2/3 of the Co–V pairs at 2.92 Å and 2/3 of the Mn–Mn pairs at 2.92 Å (1.3 μB on V and 1.1 μB on Co)", "energy_meV_per_magnetic_atom": 336}]}, "ground_state": {"method": "r²SCAN", "program": "dft", "energy_above_hull_meV_per_atom": 30}, "notes_on_the_results": {"notes": ["By their coarse meshes of k-points, the list's energies can be several meV off.", "The polarisation is averaged over about 0.1 eV, and is negative since it favours the minority spin.", "Spins are opposed in all of the Mn–V pairs at 2.53 Å and in all of the Co–V pairs at 2.92 Å.", "This is the lowest state found from 11 collinear starts. The list's distances and energies, per V or Mn or Co atom, are from rougher runs with fewer k-points, on the structure relaxed from parallel spins. Some spins of a parallel start turned over by themselves, so there is no relaxed parallel state to compare with. The list leaves out further states, from +339 up."]}}